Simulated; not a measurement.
{"formula": "Zn2Si2AsP3", "space_group": "C2", "property": "band gap", "method": {"name": "HSE06, without phonons or spin–orbit coupling, but for the values that name the coupling", "program": "dft", "known_error": "In our tests on 150 semiconductors to which it gave 1 to 4 eV, HSE06 missed the measured gap by 0.3 eV on average, and was up to about 1 eV too narrow in ionic ones."}, "structure": {"cell": {"a": 11.867, "b": 5.424, "c": 5.443, "beta": 116.99}, "sites": [["Zn", "4c", 0.1287, 0, 0.8704], ["Si", "4c", 0.1269, 0.5136, 0.3824], ["As", "2a", 0, 0.2698, 0], ["P", "2b", 0, 0.7427, 0.5], ["P", "4c", 0.2499, 0.7595, 0.268]], "relaxed_in": "r²SCAN", "starting_structure": "a calculated one from the Materials Project"}, "values": {"band_gap_eV": 1.9, "gap_type": "direct", "valence_top_at": "Γ", "conduction_bottom_at": "Γ", "least_direct_gap_eV": 1.9, "band_gap_with_spin_orbit_eV": 1.88}, "ground_state": {"method": "r²SCAN", "program": "dft", "energy_above_hull_meV_per_atom": 4, "band_gap_eV": 1.49, "magnetic_order": "none"}, "notes_on_the_results": {"notes": ["The gap with spin–orbit coupling is HSE06's, less the 0.02 eV that the coupling takes from the gap in r²SCAN on this structure."]}, "run_times": {"this_property": ["HSE06 single point with band energies (8 atoms, 5×5×5 k-mesh, bands at 3 k-points): 95 s on 16 vCPUs (AMD EPYC).", "r²SCAN+SOC single point with band energies (8 atoms, 60 k-points, with a search for the band edges): 44 s on 16 vCPUs (AMD EPYC).", "Together these used 37 vCPU-minutes.", "Of these, the runs added for a study of the band edges with spin–orbit coupling used 12 vCPU-minutes."]}}